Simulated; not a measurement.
{"formula": "Ag2AuInBr6", "space_group": "R3", "property": "refractive index and optical absorption", "method": {"name": "r²SCAN+rVV10 by independent particles, moved to HSE06's gap, without excitons, local fields, phonons or spin–orbit coupling", "program": "dft", "known_error": "In our tests on 54 crystals with direct gaps over 1.2 eV, it missed the refractive index measured below the gap by 3% on average, while Abbe numbers were about a quarter too high, and absorption near the edge was often only half the measured."}, "notes": ["Local fields would lower the index and the absorption most for light polarised perpendicular to its layers. In our tests on four layered semiconductors, that index less the one within the layers was 0.2 to 0.6 too high, so a large birefringence may be half the real one, and a small one many times too small or of the wrong sign. If p, d or f levels of Au form a band edge, spin–orbit coupling mixes them, which can brighten a weak or forbidden transition, though not one that parity forbids, and can shrink the spread between polarisations.", "The onsets share the error of HSE06's gap. In our tests on 80 compounds of Cu or Ag, HSE06 missed the measured gap by 0.35 eV on average, and was usually too narrow.", "The remaining notes are on the crystal's structure and ground state.", "r²SCAN+rVV10 puts Cu's and Ag's filled d levels too high, so such a compound's gap is typically 1 to 2 eV too narrow, and can close."], "caution": "Some of these results are doubtful; see the notes after them.", "values": {"refractive_index_at_long_wavelengths": 2.17, "electronic_permittivity": 4.73, "refractive_index_at_589_nm": 2.3, "refractive_index_at_589_nm_by_polarisation": {"across c": 2.36, "along c": 2.18}, "birefringence_at_long_wavelengths": 0.127, "birefringence_at_589_nm": 0.186, "abbe_number": null, "onset_of_direct_absorption_at_1_per_μm_eV": 2.39, "onset_above_band_gap_eV": 0.29, "onset_of_direct_absorption_at_10_per_μm_eV": 3.45, "direct_absorption_at_589_nm_per_μm": 0, "efficiency_of_an_ideal_solar_cell_0.5_μm_thick_by_direct_absorption_percent": 13.0}, "structure": {"cell": {"a": 7.12, "c": 18.513}, "sites": [["Ag", "3a", 0, 0, 0], ["Ag", "3a", 0, 0, 0.4165], ["Au", "3a", 0, 0, 0.1557], ["In", "3a", 0, 0, 0.7397], ["Br", "9b", 0.0381, 0.6804, 0.4968], ["Br", "9b", 0.0403, 0.3417, 0.3247]], "relaxed_in": "r²SCAN+rVV10", "starting_structure": "a calculated one from the Alexandria database"}, "ground_state": {"method": "r²SCAN+rVV10", "program": "dft", "energy_above_hull_meV_per_atom": 53, "magnetic_order": "none"}, "notes_on_the_results": {"notes": ["Every transition is moved up by 0.79 eV, which makes the least direct gap 2.20 eV, as in HSE06. The band gap in HSE06 is 2.10 eV, and without phonons nothing is absorbed between the two.", "The transition across r²SCAN+rVV10's least direct gap, at Γ, is weak: its Kane energy 2|p|²/m is 0.45 eV, as a mean over polarisations (0.68 across c and 0.00 along c). That is summed over the 2 transitions within about 0.03 eV of the lowest. The first transition at that point whose mean Kane energy is 1 eV or more lies 0.51 eV higher.", "Some polarisation reaches 1 per μm at 2.31 eV, and at 3.03 eV all of them do, a spread of 0.72 eV. By axis, it is first reached at 2.31 eV across c and 3.03 eV along c.", "Up to 9 eV, the mean ε₂, smoothed by 0.1 eV, has peaks of 2.7 at 4.1 eV, 3.4 at 4.8 eV, 4.2 at 6.4 eV and 6.4 at 7.7 eV.", "The mean index rises by 0.1098 from 656 to 486 nm, for an Abbe number of 11.9, which doesn't count, since the crystal absorbs at or near those wavelengths.", "Sunlight (AM1.5G) offers 12.4 mA/cm² above the band gap of 2.10 eV, of which a film 500 nm thick on a mirror, with no reflection at its front, absorbs 7.9 by direct transitions. With only the radiative loss of a perfect absorber with that gap, a film's efficiency would be 13.0%.", "Spin–orbit coupling, which is left out, narrows the least direct gap by 0.07 eV, and may move the onsets by as much."]}, "run_times": {"this_property": ["HSE06 single point (10 atoms, 4×4×4 k-mesh): 29 s on 16 vCPUs (Intel Xeon).", "r²SCAN+rVV10 single point with independent-particle optics (10 atoms, 4×4×4 k-mesh, 105 bands, k·p interpolation between the k-points): 75 s on 4 vCPUs (Intel Xeon).", "r²SCAN+rVV10 single point with independent-particle optics (10 atoms, 4×4×4 k-mesh, 1 k-point for the optics, 16 empty bands): 83 s on 4 vCPUs (Intel Xeon).", "Together these used 18 vCPU-minutes."]}}